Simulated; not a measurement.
{"subject": "Diffusion of one Co adatom on Ru(0001) with Ge in a quarter of its top layer", "series": ["Adatoms on Ru(0001) with Ge in a quarter of its top layer, in which the adatom changes", "Co adatoms on Ru(0001), with a solute in a quarter of its top layer, in which the solute changes"], "substrate": "The cell has Ru₆₀Ge₄ and one adatom, in 10.76 × 10.76 Å at 60°, and is 21.9 Å high. It was cut from the hcp crystal (a = 2.691 Å in PBEsol, and r²SCAN+rVV10's c/a of 1.577), with close-packed rows along x, and its lowest 32 atoms are held. The added element's arrangement is a chosen model, p(2×2), and wasn't compared with others, such as mixed, clustered or misfitted ones. The clean slab was relaxed in each semilocal method, also from one random shake, which found nothing lower by over 0.02 eV. No other reconstruction was tried, whatever the real face does.", "method": {"PBEsol": "Plane-wave PAW in the DFT code, with a cutoff of 420 eV (the middle of a smooth one), 3 × 3 k-points centred on Γ, Gaussian smearing of 0.15 eV extrapolated to zero, and a dipole correction. Spin is collinear, with a free moment. Each site and saddle is converged to 0.03 eV/Å on DFT's own forces, and each saddle's DFT curvature along its path is negative or nearly zero, unless a doubt says otherwise. Forces had an SCF tolerance of 1e-6 eV an atom, which is looser than the default. Each energy had the default, and the program's search for lower electronic states. In a magnetic slab that search keeps the order of the slab's moments.", "r²SCAN+rVV10": "Converged in the same way at its own lattice constant (+0.2%), with a cutoff of 510 eV. PBEsol's points didn't give its barriers, so it had a search of its own, from those paths.", "RPBE": "Converged in the same way at its own lattice constant (+1.6%), with a cutoff of 420 eV. Its points began at PBEsol's, and it had no search of its own for other sites or paths.", "search": "The learned potential PET-OMat-S v1.0.0, corrected to this case's 33 PBEsol points, proposed the structures. From 9 unlike places it found 4 sites and traced 3 paths between sites, and 6 exchanges with one surface atom, of which DFT followed the lowest if it came within about 0.6 eV of the hops. Every energy here is DFT's, but which sites a saddle joins, and the stability of each point in other directions, rest on that corrected potential.", "left_out": "The energies have no zero-point or thermal part, and no spin–orbit coupling. The cell is neutral, and the surface has no defects but those named."}, "known_errors": ["No measurement on a strained, capped, alloyed or partly covered metal was compared. Against 87 measured barriers on flat faces, mostly of metals, r²SCAN+rVV10's median error is 26% (0.08 eV), more often too high than too low, which misses our mark of 20%. Between cases that share an adatom or a substrate and differ by over 0.1 eV, it has the right order in 169 of 186 pairs, with a mean error of 47% of the mean difference. The measurements have errors too, and those of different laboratories sometimes differ severalfold. On the 67 that all three have, the median errors are 25% in r²SCAN+rVV10, 26% in PBEsol and 19% in RPBE.", "Against 26 measured adsorption energies of metal atoms, nearly all on metals, r²SCAN+rVV10's median error is 26% (0.53 eV; always guessing the measured median gives 15%), and it binds too strongly in 21. That misses our mark of 10%.", "A harder search from other starts, begun on another potential, was made for 24 random cases of this sort. It changed none of 31 barriers by over 0.03 eV, and 2 more had a value in only one of the searches. Rearranged structures are only met by chance, and it met one over 0.1 eV below the usual search's lowest in 1 of those cases. In one its lowest site was 1.6 eV (20%) higher.", "In 15 random cases on flat metals, two more layers with a finer k-mesh and more vacuum changed barriers by a mean of 0.01 eV (2% of their mean size) and at most 0.03 eV, and adsorption energies by a mean of 0.04 eV (1% or less of their mean size) and at most 0.14 eV. In 1 case the larger cell gave no barrier. In one more the two cells' lowest sites were unlike structures, 2.8 eV apart.", "In 11 random cases on flat metals, a wider cell changed barriers by a mean of 0.01 eV (3% of their mean size) and at most 0.07 eV, and adsorption energies by a mean of 0.04 eV (1% of their mean size) and at most 0.11 eV. In one more the two cells' lowest sites were unlike structures, 1.1 eV apart."], "meanings": "An adsorption energy is from the clean slab and the free atom, and is negative where the atom binds. A barrier for hopping is the highest saddle on the lowest route that was found from the adatom's lowest site to a copy of it, less that site's energy. A structure counts as rearranged, and not as a site, if an atom of the slab has left its place, or if the adatom lies over 2 Å below where it would touch the slab from above (by covalent radii). In an exchange the adatom takes a surface atom's place, and that atom becomes the adatom. Its barrier also counts from the lowest site.", "doubts": ["Some of these results are doubtful; see the notes after them."], "energies_eV": {"barrier for hopping, in the easiest direction": {"PBEsol": 0.327, "r²SCAN+rVV10": 0.307, "RPBE": 0.26}, "barrier for exchange with a surface atom": {"PBEsol": 0.657, "r²SCAN+rVV10": 1.029, "RPBE": 0.636}, "adsorption energy": {"PBEsol": -4.411, "r²SCAN+rVV10": -3.6, "RPBE": -3.163}, "energy after an exchange, from the adatom's lowest site": {"PBEsol": -1.331}}, "agreement_between_methods": ["The barrier for hopping spans 0.067 eV among these 3 methods, or 22% of their mean size.", "The adsorption energy spans 1.248 eV among these 3 methods, or 34% of their mean size.", "Of the easiest hop and exchange, the easiest hop is lower in PBEsol, r²SCAN+rVV10 and RPBE.", "They agree on the sign of each energy that more than one of them gives."], "rates_per_second": {"about": "At 25, 100, 250 and 400 °C, for crossing one copy of that saddle from the site that its barrier counts from, by transition-state theory with no tunnelling or recrossing. Every method takes PBEsol's prefactors, which treat the adatom alone, on a held slab, as a quantum harmonic oscillator. The prefactors haven't been checked against measurements, and an error of 0.1 eV in a barrier changes a rate 49-fold at 25 °C and 5.6-fold at 400 °C.", "hopping, in the easiest direction": {"prefactor": "3.4e12, 3.4e12, 3.4e12, 3.4e12 (from vibrations of 3.9, 3.9 and 6.6 THz at the site, and 4.6 and 6.5 THz across the saddle)", "PBEsol": "1.0e7, 1.3e8, 2.4e9, 1.2e10", "r²SCAN+rVV10": "2.2e7, 2.4e8, 3.7e9, 1.7e10", "RPBE": "1.4e8, 1.0e9, 1.1e10, 3.8e10", "fastest_over_slowest": "14, 8, 4.4, 3.2"}, "exchange with a surface atom": {"prefactor": "3.4e12, 3.4e12, 3.4e12, 3.4e12 (assumed to be that for hopping in the easiest direction, so these rates may be tenfold off or more)", "PBEsol": "2.7e1, 4.6e3, 1.6e6, 4.1e7", "r²SCAN+rVV10": "1.4e-5, 4.3e-2, 4.1e2, 6.7e4", "RPBE": "6.1e1, 8.8e3, 2.5e6, 5.9e7", "fastest_over_slowest": "4.4e6, 2.0e5, 6.1e3, 8.8e2"}}, "routes_in_PBEsol": {"barrier for hopping, in the easiest direction": "Routes of this height span the whole plane. On the corrected potential one of them has 4 moves, of 1.6, 1.5, 1.5 and 1.6 Å, and advances by (-2.7, 4.7) Å.", "barrier for exchange with a surface atom": "On the corrected potential the Ge atom that is pushed out ends 2.5 Å from where the adatom was."}, "sites_and_saddles_in_PBEsol": {"lowest site": {"place": "an hcp hollow (above an atom of the second layer)", "nearest_neighbours_A": "3 Ru at 2.32", "height_over_the_clean_slab's_outermost_atom_A": 1.52, "most_displaced_atom_of_the_slab": "Ru, by 0.10 Å", "adatom's_Bader_charge_e": 0.1, "adatom's_Hirshfeld_moment_muB": 1.65, "cell's_moment_muB": 2.09, "change_in_the_work_function_eV": -0.3, "atoms_around_the_adatom_A": "Co 0.00 0.00 0.00; Ru -1.42 -0.82 -1.65; Ru 1.42 -0.82 -1.65; Ru 0.00 1.64 -1.65; Ge -2.71 1.57 -1.52; Ge 2.71 1.56 -1.52; Ge 0.00 -3.13 -1.52; Ru 0.00 0.00 -3.76"}, "saddle of the hop": {"energy_over_the_lowest_site_eV": 0.327, "place": "0.2 Å from a bridge", "nearest_neighbours_A": "2 Ru at 2.26", "height_over_the_clean_slab's_outermost_atom_A": 1.52, "most_displaced_atom_of_the_slab": "Ru, by 0.15 Å", "adatom's_Bader_charge_e": 0.1, "adatom's_Hirshfeld_moment_muB": 1.7, "cell's_moment_muB": 2.13, "change_in_the_work_function_eV": -0.28, "adatom's_rough_share_of_the_motion_along_the_path": 0.9, "atoms_around_the_adatom_A": "Co 0.00 0.00 0.00; Ru -1.49 0.27 -1.68; Ru 1.49 0.27 -1.68; Ge 0.00 -2.09 -1.46; Ru 0.00 2.51 -1.64; Ru -2.70 -2.15 -1.67; Ru 2.70 -2.15 -1.67; Ru 0.00 1.01 -3.77; Ge 2.69 2.67 -1.51; Ge -2.69 2.67 -1.51; Ru -1.34 -1.32 -3.75; Ru 1.34 -1.32 -3.75"}, "saddle of the exchange": {"energy_over_the_lowest_site_eV": 0.657, "nearest_neighbours_A": "1 Ge at 2.14, 2 Ru at 2.19", "height_over_the_clean_slab's_outermost_atom_A": 0.68, "most_displaced_atom_of_the_slab": "Ge, by 0.96 Å, with its neighbours 1 Co at 2.14, 2 Ru at 2.37, 1 Ru at 2.71, 1 Ru at 2.72 Å", "adatom's_Bader_charge_e": -0.03, "adatom's_Hirshfeld_moment_muB": 0.65, "cell's_moment_muB": 0.85, "change_in_the_work_function_eV": 0.07, "adatom's_rough_share_of_the_motion_along_the_path": 0.5, "atoms_around_the_adatom_A": "Co 0.00 0.00 0.00; Ge 0.00 2.14 -0.07; Ru 1.64 -1.17 -0.86; Ru -1.64 -1.17 -0.86; Ru 0.00 -0.14 -2.85; Ru 2.49 1.40 -0.84; Ru -2.49 1.41 -0.84; Ru 0.00 -3.29 -0.87; Ru 1.31 2.17 -2.92; Ru -1.31 2.17 -2.92; Ru -2.69 -0.13 -2.94; Ru 2.69 -0.13 -2.94; Ru 1.36 -2.53 -2.96; Ru -1.36 -2.53 -2.96"}, "end of the exchange": {"energy_over_the_lowest_site_eV": -1.331, "nearest_neighbours_A": "1 Ge at 2.29, 2 Ru at 2.48, 2 Ru at 2.51, 1 Ru at 2.60, 2 Ru at 2.61, 2 Ru at 2.86", "height_over_the_clean_slab's_outermost_atom_A": -0.27, "most_displaced_atom_of_the_slab": "Ge, by 2.00 Å, with its neighbours 1 Co at 2.29, 2 Ru at 2.47 Å", "place": "in the place of the atom that it pushed out", "adatom's_Bader_charge_e": -0.02, "adatom's_Hirshfeld_moment_muB": 0.0, "change_in_the_work_function_eV": 0.02, "atoms_around_the_adatom_A": "Co 0.00 0.00 0.00; Ge -1.21 0.70 1.82; Ru 1.22 0.84 -1.99; Ru -0.11 -1.47 -1.99; Ru 2.51 0.06 0.08; Ru 1.20 -2.20 0.08; Ru -1.46 0.84 -1.98; Ru -1.40 -2.20 0.08; Ru 1.21 2.31 0.08; Ru -2.86 0.01 0.12; Ru -1.44 2.47 0.12; Ru 2.59 -1.49 -1.98; Ru -0.11 3.17 -1.98; Ru -2.80 -1.49 -1.98; Ru -0.12 0.07 -4.09"}, "other site 1": {"energy_over_the_lowest_site_eV": 0.068, "place": "an hcp hollow (above an atom of the second layer)", "nearest_neighbours_A": "2 Ru at 2.27, 1 Ge at 2.29", "height_over_the_clean_slab's_outermost_atom_A": 1.37, "most_displaced_atom_of_the_slab": "Ge, by 0.26 Å", "adatom's_Bader_charge_e": 0.05, "adatom's_Hirshfeld_moment_muB": 1.33, "cell's_moment_muB": 1.95, "change_in_the_work_function_eV": -0.22, "atoms_around_the_adatom_A": "Co 0.00 0.00 0.00; Ru -0.03 1.69 -1.51; Ru -1.48 -0.83 -1.51; Ge 1.57 -0.91 -1.39; Ru 2.70 1.54 -1.54; Ru 0.02 -3.11 -1.54; Ru -2.70 1.56 -1.55; Ru 0.00 0.00 -3.60"}, "other site 2": {"energy_over_the_lowest_site_eV": 0.256, "place": "an fcc hollow (above no atom of the second layer)", "nearest_neighbours_A": "1 Ru at 2.28, 1 Ru at 2.29, 1 Ge at 2.29", "height_over_the_clean_slab's_outermost_atom_A": 1.44, "most_displaced_atom_of_the_slab": "Ge, by 0.27 Å", "adatom's_Bader_charge_e": 0.06, "adatom's_Hirshfeld_moment_muB": 1.52, "cell's_moment_muB": 2.2, "change_in_the_work_function_eV": -0.22, "atoms_around_the_adatom_A": "Co 0.00 0.00 0.00; Ru 1.51 0.73 -1.55; Ru 0.00 -1.65 -1.58; Ge -1.50 0.92 -1.47; Ru -2.65 -1.56 -1.60; Ru 0.04 3.08 -1.60; Ru 2.75 -1.58 -1.61; Ru 0.04 1.49 -3.66; Ru -1.30 -0.81 -3.67; Ru 1.38 -0.83 -3.69"}}, "in_the_other_searches": {"r²SCAN+rVV10": {"lowest site": {"place": "an hcp hollow (above an atom of the second layer)", "nearest_neighbours_A": "2 Ru at 2.46, 1 Ru at 2.47", "size_of_the_adatom's_moment_muB": 2.33}, "saddle of the easiest hop": {"place": "a bridge", "nearest_neighbours_A": "1 Ru at 2.32, 1 Ge at 2.34", "size_of_the_adatom's_moment_muB": 2.11}}}, "clean_surface": {"work_function_eV": {"PBEsol": 4.81, "r²SCAN+rVV10": 4.82, "RPBE": 4.52}, "top_layer's_d_band_centre_from_the_Fermi_level_eV": {"PBEsol": {"Ru": -1.43}}, "largest_Hirshfeld_moment_of_an_atom_muB": {"PBEsol": 0.0, "r²SCAN+rVV10": 0.67, "RPBE": 0.0}}, "free_atom": {"moment_muB": {"PBEsol": 3.0, "r²SCAN+rVV10": 3.0, "RPBE": 3.0}}, "notes_on_the_results": {"doubts": ["The clean slab is magnetic in r²SCAN+rVV10 (up to 0.67 μB on an atom), but not in PBEsol and RPBE. That magnetism may be an error of the functional, which its values then carry."]}, "run_times": ["r²SCAN+rVV10 relaxation of a bulk metal in the DFT code (2 atoms): 12 s on 8 vCPUs (AMD EPYC).", "r²SCAN+rVV10 relaxation of a clean slab (64 atoms): 865 s on 16 vCPUs (AMD EPYC).", "PBEsol relaxation of a bulk metal in the DFT code (2 atoms): 8 s on 8 vCPUs (AMD EPYC).", "PBEsol relaxation of a clean slab, 2 runs (64 atoms): 64 to 303 s each on 16 vCPUs (AMD EPYC).", "search for sites and paths on the learned potential PET-OMat-S v1.0.0 (65 atoms): 140 s on 8 vCPUs (AMD EPYC).", "PBEsol single points that steer the search in the DFT code, 9 runs (65 atoms): 11 to 21 s each on one H100.", "search for sites and paths on the learned potential PET-OMat-S v1.0.0, corrected to the DFT points so far, 8 runs (65 atoms): 146 to 395 s each on 8 vCPUs (AMD EPYC, Intel Xeon).", "PBEsol points that settle a minimum, and its search for lower states, in the DFT code, 4 runs (65 atoms): 29 to 53 s each on one H100.", "PBEsol points that settle a saddle, and its search for lower states, in the DFT code, 3 runs (65 atoms): 33 to 35 s each on one H100.", "PBEsol single point of a clean slab, with the search for lower states, in the DFT code (64 atoms): 290 s on 16 vCPUs (AMD EPYC).", "PBEsol states of a free atom in the DFT code (1 atoms): 26 s on 8 vCPUs (AMD EPYC).", "PBEsol single points for the adatom's vibrations in the DFT code, 2 runs (65 atoms): 28 to 32 s each on one H100.", "r²SCAN+rVV10 single point of a clean slab, with the search for lower states, in the DFT code (64 atoms): 22 s on one H100.", "r²SCAN+rVV10 states of a free atom in the DFT code (1 atoms): 152 s on 8 vCPUs (AMD EPYC).", "r²SCAN+rVV10 points that settle a minimum, and its search for lower states, in the DFT code, 4 runs (65 atoms): 47 to 193 s each on one H100.", "r²SCAN+rVV10 points that settle a saddle, and its search for lower states, in the DFT code, 3 runs (65 atoms): 64 to 98 s each on one H100.", "r²SCAN+rVV10 single points that steer the search in the DFT code, 4 runs (65 atoms): 25 to 35 s each on one H100.", "RPBE relaxation of a bulk metal in the DFT code (2 atoms): 8 s on 8 vCPUs (AMD EPYC).", "RPBE relaxation of a clean slab, 2 runs (64 atoms): 93 to 501 s each on 16 vCPUs (AMD EPYC).", "RPBE single point of a clean slab, with the search for lower states, in the DFT code (64 atoms): 395 s on 16 vCPUs (AMD EPYC).", "RPBE states of a free atom in the DFT code (1 atoms): 30 s on 8 vCPUs (AMD EPYC).", "RPBE points that settle a minimum, and its search for lower states, in the DFT code, 3 runs (65 atoms): 33 to 43 s each on one H100.", "RPBE points that settle a saddle, and its search for lower states, in the DFT code, 3 runs (65 atoms): 34 to 36 s each on one H100."]}